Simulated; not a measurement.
{"formula": "Ba3CrSn2O9", "space_group": "C2/m", "property": "dielectric response", "method": {"name": "r²SCAN+U (U = 1 eV on Cr) finite displacements for the vibrations and the Born charges, by forces and Berry phases, and HSE06 perturbation theory for the electronic permittivity, at 0 K, in its magnetic order", "program": "dft", "known_error": "In our tests of this method on magnetic insulators in which HSE06 gave a value, most of them with a U, the electronic permittivity was typically 5% from the measured one (12 crystals, whose mean errors reached 10%), and the static one typically 7% (15, many measured at room temperature, whose mean errors reached 21%)."}, "notes": ["Perturbation theory here doesn't take r²SCAN with spin, so the electronic permittivity is HSE06's, on the same structure.", "The indices and the reflectance, at normal incidence, hold well below the gap and above the vibrations, and the polarisability is by Clausius and Mossotti's relation. A single permittivity is a mean over directions, and the single index and the reflectance follow from the mean electronic permittivity. The principal indices are listed lowest first, and the birefringence is their spread.", "Tensors have x along a and y in the plane of a and b, and a Born tensor is that of the atom at its site's listed position, with a row for each direction of the field. An element's sites are numbered in the structure's order.", "The listed frequencies are harmonic, at Γ and transverse, with each degenerate set given once. Stability away from Γ wasn't calculated.", "The values leave out spin–orbit coupling.", "The remaining notes are on the crystal's structure and ground state.", "r²SCAN+U can choose the wrong magnetic order, or give one to a crystal that really has none.", "With a U, an order of the d orbitals can distort a crystal far more than it really does."], "caution": "Some of these results are doubtful; see the notes after them.", "structure": {"cell": {"a": 9.989, "b": 5.724, "c": 7.039, "beta": 90.59}, "sites": [["Ba", "2a", 0, 0, 0], ["Ba", "4i", 0.3322, 0, 0.6633], ["Cr", "2c", 0, 0, 0.5], ["Sn", "4i", 0.3335, 0, 0.1722], ["O", "2b", 0, 0.5, 0], ["O", "4e", 0.25, 0.25, 0], ["O", "4i", 0.1665, 0, 0.3399], ["O", "8j", 0.0775, 0.2393, 0.6597]], "relaxed_in": "r²SCAN+U (U = 1 eV on Cr)", "starting_structure": "a calculated one, made by putting other elements into a structure from the Materials Project or the Crystallography Open Database and relaxing it with the learned potential PET-OMat"}, "values": {"static_permittivity": 28.7, "electronic_permittivity": 4.79, "ionic_permittivity": 23.9, "refractive_index": 2.19, "principal_refractive_indices": [2.128, 2.208, 2.226], "birefringence": 0.099, "reflectance_below_the_gap": 0.139, "electronic_polarisability_Å3_per_formula_unit": 26.8, "static_permittivity_tensor": [[23.1, 0, 5.0], [0, 40.0, 0], [5.0, 0, 22.9]], "electronic_permittivity_tensor": [[4.65, 0, 0.17], [0, 4.96, 0], [0.17, 0, 4.75]], "born_charges_e": [{"site": "Ba1", "mean": 2.79, "tensor": [[2.61, 0, 0.2], [0, 2.52, 0], [-0.05, 0, 3.25]]}, {"site": "Ba2", "mean": 2.74, "tensor": [[2.8, 0, -0.05], [0, 2.91, 0], [0.08, 0, 2.51]]}, {"site": "Cr", "mean": 5.5, "tensor": [[5.02, 0, 0.68], [0, 6.44, 0], [0.76, 0, 5.03]]}, {"site": "Sn", "mean": 5.08, "tensor": [[4.88, 0, 0.22], [0, 5.16, 0], [0.2, 0, 5.19]]}, {"site": "O1", "mean": -2.49, "tensor": [[-2.67, 0, 0.41], [0, -2.1, 0], [0.77, 0, -2.69]]}, {"site": "O2", "mean": -2.5, "tensor": [[-2.25, 0.3, -0.35], [0.23, -2.54, 0.33], [-0.44, 0.63, -2.71]]}, {"site": "O3", "mean": -2.52, "tensor": [[-3.39, 0, 1.06], [0, -1.81, 0], [0.85, 0, -2.37]]}, {"site": "O4", "mean": -2.85, "tensor": [[-2.26, -0.8, -0.76], [-0.83, -3.58, -1.19], [-0.71, -1.01, -2.71]]}], "infrared_active_frequencies_cm-1": [104, 115, 115, 147, 148, 150, 174, 175, 179, 201, 237, 261, 261, 263, 265, 305, 309, 321, 342, 347, 412, 443, 444, 550, 585, 605, 755], "permittivity_that_each_adds": [0.8, 1.2, 0.16, 0.27, 0.73, 0.9, 0.02, 2.1, 0.41, 7.11, 4.97, 0.03, 1.94, 0.22, 0.13, 0.62, 0.26, 0.63, 0.07, 0.04, 0.05, 0.07, 0.06, 0.5, 0.33, 0.28, 0.01], "other_optical_frequencies_cm-1": [113, 114, 118, 175, 180, 184, 251, 254, 259, 343, 366, 417, 444, 523, 718], "highest_polar_longitudinal_frequency_cm-1": 763}, "ground_state": {"method": "r²SCAN+U", "program": "dft", "energy_above_hull_meV_per_atom": 55, "magnetic_order": "antiferromagnetic"}, "notes_on_the_results": {"notes": ["Of the 23.9 that the ions add to the mean permittivity, 7.11 comes from the vibration at 201 cm⁻¹ (kinetic energy 83% O and 16% Sn), 4.97 from that at 237 cm⁻¹ (71% O and 28% Sn) and 2.10 from that at 175 cm⁻¹ (84% O). The lowest vibration that adds 0.1 or more is at 104 cm⁻¹ (94% Ba), and adds 0.80. The polar vibrations' mean frequency, weighted by what each adds and taken over inverse squares, is 190 cm⁻¹.", "The lowest optical vibration's kinetic energy is 94% Ba, and the highest one's 97% O.", "Where the gap without exact exchange is narrow or closed, as it is here, HSE06's electronic permittivity can be far off.", "The structure's symmetry forbids piezoelectricity.", "A comparison in PBEsol, with a U of 2.8 eV on Cr, on the crystal relaxed again, gave no result. One of its runs stopped before its end. That relaxation, and any run in PBEsol with phonons or Berry phases, count in this record's times, but not in its values.", "The remaining notes are on the crystal's structure and ground state.", "The crystal's relaxation began in space group P-3m1 with 15 atoms in the primitive cell, and didn't keep that symmetry.", "In our tests on oxides of tetravalent or pentavalent Cr, so narrow a gap in r²SCAN with a U was typically a quarter of HSE06's. So it may be several times too narrow, though the only one that we could set against measurement was too wide."]}, "run_times": {"this_property": ["r²SCAN+U finite-difference Γ-point phonons with their ground state (30 atoms, 96 k-points, spin-polarised): 36 min on 16 vCPUs (Intel Xeon).", "r²SCAN+U single point with Berry-phase polarisation, 28 runs (30 atoms, 168 k-points, spin-polarised): 30 s to 6.5 min each on 16 vCPUs, summing to 73 min.", "HSE06 single point (30 atoms, 18 k-points, spin-polarised): 12 min on 16 vCPUs (AMD EPYC).", "HSE06 DFPT permittivity and Born charges with their ground state (30 atoms, 18 k-points, further k-points of its own for the field's response, spin-polarised): 13 min on 32 vCPUs (Intel Xeon).", "PBEsol+U single point, 2 runs (30 atoms, 24 k-points, spin-polarised): 17 to 29 s each on 4 vCPUs (AMD EPYC).", "PBEsol+U single point, 2 runs (30 atoms, spin-polarised): 21 s (96 k-points) and 28 s (128 k-points) on 16 vCPUs (AMD EPYC).", "PBEsol+U search for the lowest filling of the orbitals (30 atoms, 8 k-points, spin-polarised, light settings): 1.8 min on 4 vCPUs (AMD EPYC).", "PBEsol+U relaxation (30 atoms, 48 k-points, spin-polarised, 6 steps): 28 s on 16 vCPUs (AMD EPYC).", "PBEsol+U single point with band energies, 2 runs (30 atoms, 96 k-points, spin-polarised): 21 s (bands at 21 k-points) and 61 s (bands at 119 k-points) on 16 vCPUs (AMD EPYC).", "PBEsol+U DFPT Γ-point phonons, permittivity and Born charges with their ground state, unfinished (30 atoms, 96 k-points, spin-polarised): 2.8 h on 16 vCPUs (Intel Xeon).", "Together these used 85 vCPU-hours."]}}